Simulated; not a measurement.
{"formula": "Pt5ZnGa2", "space_group": "Cmmm", "property": "relaxed structure and formation energy", "method": {"name": "r²SCAN", "program": "our DFT code", "known_error": "On alloys and other crystals with few anions or none in our tests, it missed measured formation enthalpies by 0.05 eV per atom and volumes by 1.5% on average. Its competing phases and elements may have used any of our builds. Put on one zero, their energies agreed within 0.13 meV per atom in nine of ten, but about one magnetic run in fifty ended in another state."}, "notes": ["A learned potential took the relaxation's first steps, and DFT finished it. No distortion of lower symmetry was looked for, except any that an order of spins or orbitals brings, so the crystal may be unstable against one.", "The values with spin–orbit coupling rest on a further run, with no atom moved. All the others leave it out. In our tests on six compounds, our DFT code and VASP differed by 0.01 eV per atom on average in the coupling's effect on the formation energy.", "The hull is built from a list of measured and predicted phases of these elements, in the same method. Most of those were relaxed by a learned potential and then loosely by DFT, which in a few left the potential's cell as it was.", "In our tests the cohesive energies of 22 transition metals missed by 0.4 eV per atom on average, and a compound carries its elements' errors in proportion.", "The states at the Fermi level are averaged over about 0.1 eV.", "A label such as Pt1 counts that element's sites, in the structure's order.", "The formation energy is relative to fcc Pt, hcp Zn and α-Ga.", "Our list of phases has no other structure of this formula, so none was compared."], "structure": {"cell": {"a": 7.445, "b": 7.99, "c": 3.951}, "sites": [["Pt", "2a", 0, 0, 0], ["Pt", "4e", 0.25, 0.25, 0], ["Pt", "4h", 0.2815, 0, 0.5], ["Zn", "2b", 0.5, 0, 0], ["Ga", "4j", 0, 0.2249, 0.5]], "relaxed_in": "r²SCAN", "before_relaxation": {"source": "a calculated one, made by putting other elements into a structure from the Materials Project or the Crystallography Open Database and relaxing it with the learned potential PET-OMat", "space_group": "Cmmm", "cell": {"a": 7.562, "b": 8.061, "c": 3.973}, "sites": [["Pt", "2a", 0, 0, 0], ["Pt", "4e", 0.25, 0.25, 0], ["Pt", "4h", 0.2797, 0, 0.5], ["Zn", "2b", 0.5, 0, 0], ["Ga", "4j", 0, 0.2267, 0.5]]}}, "values": {"formation_energy_eV_per_atom": -0.588, "energy_above_hull_meV_per_atom": 2, "cohesive_energy_eV_per_atom": 5.03, "band_gap_eV": 0.0, "states_at_fermi_level_per_eV_per_atom": 0.14, "unenhanced_sommerfeld_coefficient_mJ_per_K2_per_mol_of_atoms": 0.32, "density_g_per_cm3": 16.68, "volume_Å3_per_atom": 14.69, "magnetic_order": "none", "formation_energy_with_spin_orbit_eV_per_atom": -0.552, "band_gap_with_spin_orbit_eV": 0.0, "states_at_fermi_level_with_spin_orbit_per_eV_per_atom": 0.16, "dimensions_of_bonding": 3, "is_polar": false, "nearest_neighbours_Å": {"Pt–Zn": 2.56, "Pt–Ga": 2.67}, "neighbours": {"Pt1": "4 Ga at 2.67 Å and 8 Pt (4 at 2.73 and 4 at 2.88 Å) [cuboctahedron]", "Pt2": "4 Ga at 2.72 Å, 6 Pt (2 at 2.73 and 4 at 2.82 Å) and 2 Zn at 2.73 Å [cuboctahedron]", "Pt3": "2 Zn at 2.56 Å, 4 Ga (2 at 2.73 and 2 at 2.76 Å) and 6 Pt (4 at 2.82 and 2 at 2.88 Å)", "Zn": "8 Pt (4 at 2.56 and 4 at 2.73 Å) and 4 Ga at 2.96 Å [cuboctahedron]", "Ga": "10 Pt at 2.67 to 2.76 Å and 2 Zn at 2.96 Å [cuboctahedron]"}, "shortest_distances_of_other_pairs_Å": {"Ga–Ga": 3.59, "Zn–Zn": 3.95}, "lowest_mixture_of_other_formulas": [{"formula": "Pt2Ga", "space_group": "Pnma", "share_of_atoms": 0.75, "formation_energy_eV_per_atom": -0.576, "structure_is_by_analogy": true}, {"formula": "PtZn", "space_group": "P4/mmm", "share_of_atoms": 0.25, "formation_energy_eV_per_atom": -0.632, "structure_is_from": "the Materials Project"}], "energy_above_that_mixture_meV_per_atom": 2}, "notes_on_the_results": {"notes": ["No lower state came from starting with parallel spins.", "Its electrons could fill whole bands, but these overlap the next by at least 0.82 eV."]}, "run_times": {"relaxation_and_ground_state": ["The learned potential PET-MAD, first guess at the structure, which DFT may not use (8 atoms): 17 s on 4 vCPUs (AMD EPYC).", "Our DFT code, r²SCAN single point, 5 runs (8 atoms): from 11 s (300 k-points, spin-polarised, light settings) to 21 s (800 k-points) on 4 vCPUs, summing to 70 s.", "Our DFT code, r²SCAN relaxation (8 atoms, 300 k-points, 4 steps): 20 s on 4 vCPUs (Intel Xeon).", "Our DFT code, r²SCAN single point with band energies (8 atoms, 360 k-points, bands at 283 k-points): 19 s on 4 vCPUs (Intel Xeon 6975P-C).", "Our DFT code, r²SCAN single point with density of states (8 atoms, 192 k-points, 1,536-point k-mesh for the density of states): 26 s on 4 vCPUs (Intel Xeon Platinum 8488C).", "Our DFT code, r²SCAN+SOC single point with density of states (8 atoms, 192 k-points, 1,536-point k-mesh for the density of states): 4 s on one H100 GPU.", "Together these used 10 vCPU-minutes and 4 s of an H100."]}}